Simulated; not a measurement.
{"formula": "Cu2FeAsO6", "space_group": "P1", "property": "lattice thermal conductivity", "of": {"temperature_K": 600}, "method": {"name": "the phonons' Boltzmann equation with three-phonon, four-phonon and isotope scattering but none by spins, and wave-like tunnelling between branches, on forces from r²SCAN+U", "program": "The DFT code, phono3py 4.13 and FourPhonon 1.3, with our own scripts for the force constants", "known_error": "In our test of r²SCAN near 300 K on 7 crystals with such strongly damped phonons, it was typically a factor of 1.4 from the measured value, and mostly too low. None of those was a metal or a magnet, or held hydrogen."}, "notes": ["The crystal is taken as perfectly ordered, and any mixing of its elements on one kind of site, as in a solid solution, would usually lower the conductivity, and greatly if their masses differ widely.", "The conductivity is a mean over directions, for the perfect lattice as it is at 0 K, whether or not that survives to this temperature.", "The force constants were fitted to the forces in 142 randomly displaced supercells, with Born charges found by perturbation theory with PBEsol+U, on the crystal as relaxed in that, with a U of 7 eV on Cu and 3.5 eV on Fe.", "The forces are those of the antiferromagnetic state that was calculated, at 0 K. Heat that the spins carry is left out, and so is their scattering of phonons. That scattering would lower the lattice's part, above all where the spins are disordered. In our test at 300 K, MnF₂, MnO and MnTe, and NiO and Fe₂O₃ with a U, came out at 0.7 to 1.4 times their measured conductivities, but Cr₂O₃ at 3.4 times.", "The strongest bonds set the cubic forces' share, which says little of a loosely held atom.", "The carriers' medians are weighted by the heat that each mode carries, and that of the free path needn't be the product of the other two. These medians follow whichever modes still carry the heat, so more scattering can raise them.", "Branches are counted from the lowest at each wavevector.", "The phonons' mesh has 891 wavevectors, and a listed mode's share of the heat is that of all its equivalent wavevectors together. The modes nearest Γ also stand for the longer waves that the mesh misses, so their shares, and those of the lowest frequencies, depend on the mesh.", "Tunnelling between branches is in the conductivity, and is left out of the shares of the heat and of the medians.", "An element's sites are numbered in the order in which the structure lists them.", "The heat capacity and the diffusivity too are the vibrations' alone.", "Wavevectors q are in the reciprocal axes of the conventional cell.", "The remaining notes are on the crystal's structure and ground state.", "r²SCAN binds monovalent Cu in oxides too weakly against divalent Cu and the metal, by about 0.1 eV for each Cu atom in our test against measurement. So it makes Cu₂O unstable against CuO and Cu, though the real one is stable.", "r²SCAN+U can choose the wrong magnetic order, or give one to a crystal that really has none."], "caution": "Some of these results are doubtful; see the notes after them.", "structure": {"cell": {"a": 4.975, "b": 5.032, "c": 5.251, "alpha": 65.07, "beta": 62.46, "gamma": 60.73}, "sites": [["Cu", "1a", 0, 0, 0], ["Cu", "1a", 0.4921, 0.4928, 0.5268], ["Fe", "1a", 0.2091, 0.2179, 0.3807], ["As", "1a", 0.6939, 0.7022, 0.91], ["O", "1a", 0.0596, 0.7973, 0.7101], ["O", "1a", 0.3337, 0.5888, 0.1964], ["O", "1a", 0.423, 0.0446, 0.7225], ["O", "1a", 0.5984, 0.9301, 0.1666], ["O", "1a", 0.7968, 0.4544, 0.6879], ["O", "1a", 0.906, 0.3305, 0.1799]], "relaxed_in": "r²SCAN+U (U = 2.5 eV on Fe)", "starting_structure": "a calculated one from the Alexandria database"}, "values": {"conductivity_W_per_m_K": 3.3, "conductivity_by_axis_W_per_m_K": {"a": 3.5, "b": 3.3, "c": 3.5}, "principal_conductivities_W_per_m_K": [2.8, 3.4, 3.6], "isotopically_pure_conductivity_W_per_m_K": 3.3, "conductivity_in_100_nm_grains_W_per_m_K": 2.8, "conductivity_by_axis_within_one_100_nm_grain_W_per_m_K": {"a": 3.0, "b": 2.9, "c": 2.9}, "frequency_below_which_heat_is_carried_in_100_nm_grains_cm-1": {"50%": 91, "90%": 233}, "percent_of_heat_by_the_lowest_three_branches_in_100_nm_grains": 77, "lattice_thermal_diffusivity_mm2_per_s": 0.84, "isochoric_heat_capacity_MJ_per_m3_K": 3.91, "heat_carriers": {"median_free_path_nm": 11, "median_speed_km_per_s": 3.4, "median_lifetime_ps": 2.9, "percent_of_heat_capacity_that_carries_half_the_heat": 0.63}, "frequency_below_which_heat_is_carried_cm-1": {"50%": 80, "90%": 211}, "percent_of_heat_by_frequency_cm-1": {"0 to 50": 19, "50 to 100": 45, "100 to 150": 19, "150 to 200": 6, "200 to 250": 4, "250 to 300": 2, "300 to 350": 1, "over 350": 5}, "percent_of_heat_by_branch": {"1": 21, "2": 32, "3": 28, "4": 2, "5": 1, "6": 2, "7 to 30": 13}, "modes_that_carry_the_most_heat": [{"branch": 3, "at": "q = (0, 0, 1/9)", "equivalent_wavevectors": 2, "frequency_cm-1": 57, "speed_km_per_s": 6.9, "lifetime_ps": 14, "percent_of_heat": 4.5}, {"branch": 3, "at": "q = (1/11, 0, 0)", "equivalent_wavevectors": 2, "frequency_cm-1": 55, "speed_km_per_s": 7.3, "lifetime_ps": 9.0, "percent_of_heat": 3.0}, {"branch": 3, "at": "q = (1/11, 1/9, 1/9)", "equivalent_wavevectors": 2, "frequency_cm-1": 64, "speed_km_per_s": 7.2, "lifetime_ps": 6.2, "percent_of_heat": 2.2}, {"branch": 3, "at": "q = (0, 1/9, 0)", "equivalent_wavevectors": 2, "frequency_cm-1": 60, "speed_km_per_s": 6.7, "lifetime_ps": 7.2, "percent_of_heat": 2.2}, {"branch": 2, "at": "q = (1/11, 0, 1/9)", "equivalent_wavevectors": 2, "frequency_cm-1": 35, "speed_km_per_s": 3.8, "lifetime_ps": 18, "percent_of_heat": 1.7}, {"branch": 2, "at": "q = (1/11, 1/9, 0)", "equivalent_wavevectors": 2, "frequency_cm-1": 35, "speed_km_per_s": 3.6, "lifetime_ps": 19, "percent_of_heat": 1.6}, {"branch": 1, "at": "q = (1/11, 0, 1/9)", "equivalent_wavevectors": 2, "frequency_cm-1": 32, "speed_km_per_s": 3.5, "lifetime_ps": 18, "percent_of_heat": 1.4}, {"branch": 1, "at": "q = (1/11, 1/9, 0)", "equivalent_wavevectors": 2, "frequency_cm-1": 30, "speed_km_per_s": 3.6, "lifetime_ps": 16, "percent_of_heat": 1.3}], "heat_capacity_weighted_anharmonic_linewidth_percent_of_frequency": 5.3, "cubic_forces_at_classical_thermal_displacements_percent_of_harmonic": 21, "four_phonon_percent_of_heat_carrying_phonons_scattering": 10, "tunnelling_percent_of_conductivity": 22}, "ground_state": {"method": "r²SCAN+U", "program": "dft", "energy_above_hull_meV_per_atom": 99, "magnetic_order": "antiferromagnetic"}, "notes_on_the_results": {"notes": ["The direction of the lowest principal value lies 32° from the normal to a and c.", "The conductivity would be 9% higher without four-phonon scattering, and unchanged in the relaxation-time approximation.", "Our own correction for the longest sound waves, which phono3py's mesh samples poorly, gives 12% of the conductivity.", "The grains' walls are taken to scatter every phonon. The conductivity in grains includes 0.73 W/(m K) of tunnelling, which was calculated again with the walls' scattering added to the modes' widths. The values by axis within one grain include tunnelling.", "Tunnelling isn't calculated again for the mean values without four-phonon scattering and with one isotope of each element, but is held at 0.73 W/(m K).", "By the fitted force constants, the lowest optical mode at Γ is 150 cm⁻¹, with 78% of its kinetic energy on Cu (47% on Cu2 and 31% on Cu1) and 14% on Fe; and the lowest mode of the waves that double the cell, at q = (0, 0, 1/2), is 92 cm⁻¹, with 38% of its kinetic energy on Cu (33% on Cu1), 28% on As and 25% on O. A mode can be low because its atoms are heavy, so these shares needn't show which atom is held most loosely.", "At 600 K its phonons are strongly damped. Heat then also shifts their frequencies, which is left out, and can change the value by a third or more.", "A separate calculation of its harmonic spectrum, by frozen waves, found no imaginary mode at its own wavevectors.", "The remaining notes are on the crystal's structure and ground state.", "The crystal's relaxation began in space group R3 with 10 atoms in the primitive cell, and didn't keep that symmetry.", "Against the structure on which the magnetic orders were first compared, the lowest one's relaxation strains the crystal by up to 3.8% and shifts atoms by up to 0.11 Å.", "The crystal has moments on Cu, which has no U, and in our tests on such compounds the gap in r²SCAN+U was typically a third of HSE06's."]}, "run_times": {"this_property": ["Drawing of randomly displaced supercells: 3 s on 4 vCPUs (Intel Xeon).", "r²SCAN+U single point, 146 runs (spin-polarised): from 21 s (60 atoms, 12 k-points) to 2.4 min (100 atoms, 12 k-points) on 16 vCPUs, summing to 2.2 h.", "PBEsol+U single point, 4 runs (20 atoms, spin-polarised): from 10 s (24 k-points, light settings) to 24 s (48 k-points) on 4 vCPUs (AMD EPYC), summing to 71 s.", "PBEsol+U single point (20 atoms, 200 k-points, spin-polarised): 45 s on 16 vCPUs (AMD EPYC).", "PBEsol+U search for the lowest filling of the orbitals, 2 runs (20 atoms, 18 k-points, spin-polarised, light settings): 14 to 52 s each on 4 vCPUs (AMD EPYC).", "PBEsol+U relaxation (20 atoms, 48 k-points, spin-polarised, 7 steps): 21 s on 16 vCPUs (AMD EPYC).", "PBEsol+U single point with band energies, 3 runs (20 atoms, 200 k-points, spin-polarised): from 30 s (bands at 15 k-points) to 61 s (bands at 190 k-points) on 16 vCPUs (AMD EPYC), summing to 2.2 min.", "PBEsol+U DFPT permittivity and Born charges with their ground state (20 atoms, 72 k-points, further k-points of its own for the field's response, spin-polarised): 83 s on 16 vCPUs (AMD EPYC).", "phono3py and FourPhonon, phonon Boltzmann transport with three-phonon scattering and randomly sampled four-phonon processes, after a fit of force constants to given forces (10 atoms, 891 three-phonon q-points): 20 min on 16 vCPUs (AMD EPYC).", "Together these used 41 vCPU-hours."]}}